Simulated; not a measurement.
{"material": "amorphous SiO₂/largely crystalline HfO₂ with an oxide layer of 75% Mg and 25% Pr", "family": "dipole layers between amorphous silica and largely crystalline hafnia", "design": {"dopant": "Mg", "codopant": "Pr", "share": 25}, "added_cations_1e14_per_cm2": {"Mg": 5.44, "Pr": 1.81}, "method": "Learned potentials made this structure. NEP89 quenched the two films, and PET-MAD relaxed them, and then, with every mass set to 25 u, melted the middle of the stack at 5000 K, held it at 3200 K for 4.5 ps, cooled it to 1400 K in 9 ps and then to 100 K, and relaxed it. r²SCAN in our DFT code at 500 eV (PAW, Γ point, dipole correction) then relaxed it for up to 12 steps, towards 0.12 eV/Å. Atoms tagged 0 stayed where the potentials put them, and those tagged 2 moved as one body. The undoped stacks' and crystalline oxides' values were calculated beforehand in our DFT code, with the same PAW files. A threshold shift is the vacuum step of a blank, which is the same stack with a layer of HfO₂, less this stack's. The learned potential is poor for open 4f shells, so it melted La in place of Pr, and only the DFT relaxation tells the two apart. There Pr is trivalent, with its 4f electrons held in the core, so their levels are left out of the gap.", "check_against_measurements": "This method missed its check: for six elements, differences between mean shifts were 0.32 V off, where 0.25 was allowed and predicting no change gives 0.44. That supports a large change's direction, and not its size. The other quantities are unchecked. No measured shift was compared for Pr.", "limits": "There is no silicon channel, gate metal or fixed charge, and the layer was put at the interface by hand. The potentials have no explicit long-range electrostatics. PET-MAD's energies favour large dipoles more than r²SCAN's do, so it probably exaggerates differences between layers. The slab's free faces can set its gap. The melt's height is fixed by an assumed volume for each oxide, which the added thickness mostly repeats.", "note": "This is one small glass. Its step scatters from glass to glass by 0.6 to 1.2 V, depending on the layer, so only the mean of many is a prediction. A state's shares are as our DFT code divides it among the atoms, and another division would give other shares.", "caution": "Some of these results are doubtful; see the notes after them.", "zero_of_the_shifts": "The blank only adds HfO₂ to HfO₂, which should shift nothing, yet its vacuum step lies 0.26 ± 0.05 V from that of the stack with no layer, for an unknown cause. So the zero of these shifts is unsure by about that much, and those from the blank were mostly more negative than the measured ones.", "threshold_shift_of_all_cells_V": {"mean": -0.412, "standard_error": 0.072, "cells": 128, "mean_from_the_stack_with_no_layer": -0.147}, "r2SCAN": {"vacuum_step_hafnia_less_silica_eV": -0.897, "slab_gap_eV": 4.243, "highest_filled_state_shares": {"O": 0.93, "Si": 0.0, "Hf": 0.05, "Pr": 0.0, "Mg": 0.02}, "lowest_empty_state_shares": {"O": 0.47, "Si": 0.01, "Hf": 0.43, "Pr": 0.05, "Mg": 0.04}, "threshold_shift_V": 0.35, "largest_force_left_eV_per_angstrom": 0.113, "dopants": {"Mg": {"effective_coordination_number": 4.05, "oxygen_bond_angstrom": 1.998, "share_of_its_oxygens_on_Si": 0.22, "share_of_its_oxygens_on_Hf": 0.91}, "Pr": {"effective_coordination_number": 5.59, "oxygen_bond_angstrom": 2.439, "share_of_its_oxygens_on_Si": 0.25, "share_of_its_oxygens_on_Hf": 0.92}}, "Si_O_Si_bridges": 42, "oxygens_on_one_Si": 12, "O_O_bonds": 0}, "structure_from_the_learned_potentials": {"cell_angstrom": [10.5, 10.5, 28.0], "elements": "O O Si Si O O O O O Si O O O Si Si Si O O Si O Si O O Si O Si O Si O O O O O O O Si Si O Si O Si Si Si O O O Si Si O Si O O O O Si O O Si O O O O O O Si O O O O O Si O Hf O O O O Hf Hf Hf O O O O O Hf O Hf O Hf O O O O Hf Hf O O Hf O O O Hf Hf Hf O O O O Hf O O Hf O O Hf Hf O O O O O O O O Hf O Hf O O O O Hf O O O Hf Hf O Hf O O Hf O O O O Pr Mg O Mg O O Mg Mg Mg Pr Mg O O O", "tags": "01011100010100111110101100111011011000000010000101000001101110110101001122121222111121212111222212121112122211222112112212211112111212212221121211111111111111111", "positions_angstrom": [[4.548, 9.423, 6.057], [9.715, 3.568, 9.167], [1.286, 8.733, 8.666], [1.625, 2.043, 9.669], [3.832, 2.356, 13.616], [3.091, 1.445, 10.306], [8.358, 1.677, 8.227], [8.595, 7.397, 7.52], [8.01, 4.345, 7.332], [4.485, 6.063, 10.052], [7.079, 8.586, 5.567], [0.629, 1.518, 10.827], [4.397, 6.359, 8.444], [4.321, 5.8, 6.947], [4.952, 9.1, 10.632], [2.497, 0.074, 18.101], [8.737, 8.336, 10.01], [7.538, 7.124, 14.746], [9.36, 4.632, 10.318], [0.946, 1.65, 8.209], [9.344, 7.295, 8.941], [2.76, 8.645, 7.978], [5.891, 1.485, 9.441], [3.11, 3.847, 13.678], [8.089, 6.135, 5.341], [7.242, 4.876, 5.988], [6.498, 9.635, 10.7], [4.31, 1.106, 9.264], [4.377, 9.981, 9.358], [6.336, 0.711, 5.085], [3.969, 9.381, 11.872], [2.931, 5.85, 10.571], [6.229, 2.314, 7.124], [5.055, 7.487, 10.549], [2.256, 4.04, 12.32], [0.662, 1.818, 6.598], [0.393, 9.435, 5.991], [3.767, 2.085, 8.059], [6.037, 2.273, 5.527], [2.039, 2.406, 6.022], [8.977, 3.139, 7.796], [6.831, 1.205, 8.125], [0.194, 10.478, 11.119], [0.237, 0.528, 5.692], [6.647, 10.227, 7.504], [4.456, 2.57, 5.386], [3.451, 2.866, 6.642], [8.016, 9.298, 11.104], [1.895, 8.942, 5.549], [1.836, 4.699, 10.924], [9.952, 2.892, 6.513], [6.951, 3.549, 5.015], [3.434, 4.455, 6.924], [9.718, 8.455, 5.398], [8.378, 7.651, 5.933], [6.174, 3.016, 12.586], [1.879, 3.634, 9.709], [3.227, 8.516, 6.404], [9.062, 0.04, 11.035], [8.127, 4.184, 11.258], [9.086, 2.388, 16.778], [3.613, 6.975, 6.077], [4.073, 5.093, 13.945], [5.469, 4.855, 10.593], [6.135, 9.835, 6.007], [8.821, 5.93, 9.572], [0.512, 7.299, 8.842], [0.236, 5.072, 11.105], [0.296, 9.447, 7.604], [5.799, 5.492, 6.381], [6.55, 4.352, 11.794], [1.083, 9.57, 10.046], [1.495, 0.247, 21.455], [5.33, 9.001, 20.976], [7.821, 5.841, 17.317], [0.126, 0.25, 22.928], [4.671, 1.832, 16.021], [9.332, 1.996, 22.555], [1.494, 7.247, 21.454], [9.332, 8.995, 22.558], [3.979, 10.351, 18.663], [7.4, 0.763, 15.215], [9.204, 7.606, 18.938], [6.938, 3.811, 15.246], [5.375, 7.25, 22.934], [7.678, 9.12, 18.615], [8.187, 0.246, 22.983], [8.697, 5.644, 19.144], [2.607, 1.997, 21.171], [1.033, 6.294, 15.581], [0.659, 0.832, 15.511], [6.734, 0.211, 19.306], [0.127, 7.25, 22.928], [8.187, 3.747, 22.982], [4.079, 8.995, 22.559], [6.743, 7.247, 21.46], [1.516, 7.205, 19.351], [0.08, 5.502, 20.971], [2.635, 1.624, 15.393], [7.855, 1.997, 21.172], [9.258, 9.314, 14.961], [7.18, 8.903, 16.738], [6.029, 2.055, 14.468], [1.494, 3.747, 21.454], [0.396, 8.67, 18.492], [8.186, 7.246, 22.985], [5.375, 0.249, 22.933], [7.856, 5.498, 21.171], [7.018, 4.179, 19.241], [2.623, 5.406, 18.781], [7.857, 8.996, 21.172], [5.375, 3.749, 22.934], [4.079, 5.496, 22.56], [5.199, 8.04, 14.414], [9.404, 10.096, 18.033], [4.08, 1.996, 22.561], [5.703, 6.11, 14.69], [6.773, 7.247, 19.353], [0.08, 9.001, 20.971], [5.329, 5.502, 20.977], [1.926, 9.372, 17.194], [0.126, 3.748, 22.926], [2.934, 3.748, 22.982], [2.437, 1.575, 17.476], [9.816, 4.464, 18.117], [6.962, 9.329, 14.537], [2.072, 3.514, 14.897], [6.744, 0.246, 21.461], [1.364, 0.052, 19.301], [4.279, 4.173, 18.603], [5.669, 0.187, 13.605], [2.935, 0.246, 22.983], [0.709, 9.594, 14.507], [0.08, 2.002, 20.969], [2.608, 8.997, 21.168], [7.921, 8.646, 12.592], [9.331, 5.497, 22.556], [6.743, 3.747, 21.46], [5.328, 2.002, 20.976], [8.61, 4.226, 16.261], [5.277, 5.879, 16.543], [2.934, 7.246, 22.981], [5.683, 5.665, 18.423], [2.607, 5.497, 21.17], [2.773, 10.424, 14.249], [4.099, 6.827, 18.914], [2.153, 5.528, 16.912], [5.174, 1.993, 18.41], [9.121, 0.538, 16.12], [0.071, 7.574, 16.702], [3.931, 0.634, 12.682], [9.863, 5.299, 15.108], [1.58, 3.795, 19.405], [8.171, 6.772, 13.006], [3.515, 8.622, 13.689], [8.627, 7.514, 16.259], [0.108, 2.258, 18.499], [4.102, 8.615, 19.494], [6.662, 5.637, 12.784], [0.564, 9.967, 12.591], [1.755, 7.764, 14.364]]}, "structure_after_r2SCAN": {"cell_angstrom": [10.5, 10.5, 28.0], "elements": "O O Si Si O O O O O Si O O O Si Si Si O O Si O Si O O Si O Si O Si O O O O O O O Si Si O Si O Si Si Si O O O Si Si O Si O O O O Si O O Si O O O O O O Si O O O O O Si O Hf O O O O Hf Hf Hf O O O O O Hf O Hf O Hf O O O O Hf Hf O O Hf O O O Hf Hf Hf O O O O Hf O O Hf O O Hf Hf O O O O O O O O Hf O Hf O O O O Hf O O O Hf Hf O Hf O O Hf O O O O Pr Mg O Mg O O Mg Mg Mg Pr Mg O O O", "tags": "01011100010100111110101100111011011000000010000101000001101110110101001122121222111121212111222212121112122211222112112212211112111212212221121211111111111111111", "positions_angstrom": [[4.548, 9.423, 6.057], [9.755, 3.597, 9.128], [1.286, 8.733, 8.666], [1.66, 2.094, 9.648], [3.898, 2.66, 13.536], [3.141, 1.525, 10.317], [8.358, 1.677, 8.227], [8.595, 7.397, 7.52], [8.01, 4.345, 7.332], [4.506, 6.174, 10.055], [7.079, 8.586, 5.567], [0.692, 1.573, 10.823], [4.397, 6.359, 8.444], [4.321, 5.8, 6.947], [5.017, 9.225, 10.601], [2.606, 0.62, 17.943], [8.793, 8.365, 10.0], [7.621, 7.455, 14.786], [9.386, 4.667, 10.27], [0.946, 1.65, 8.209], [9.349, 7.307, 8.937], [2.76, 8.645, 7.978], [5.91, 1.536, 9.446], [3.226, 4.175, 13.55], [8.089, 6.135, 5.341], [7.242, 4.876, 5.988], [6.584, 9.686, 10.642], [4.334, 1.152, 9.264], [4.414, 10.034, 9.292], [6.336, 0.711, 5.085], [4.094, 9.646, 11.834], [2.938, 5.956, 10.504], [6.229, 2.314, 7.124], [5.006, 7.62, 10.538], [2.286, 4.195, 12.242], [0.662, 1.818, 6.598], [0.393, 9.435, 5.991], [3.767, 2.085, 8.059], [6.037, 2.273, 5.527], [2.039, 2.406, 6.022], [8.977, 3.139, 7.796], [6.831, 1.205, 8.125], [0.261, 10.53, 11.116], [0.237, 0.528, 5.692], [6.647, 10.227, 7.504], [4.456, 2.57, 5.386], [3.451, 2.866, 6.642], [8.098, 9.352, 11.081], [1.895, 8.942, 5.549], [1.858, 4.793, 10.83], [9.952, 2.892, 6.513], [6.951, 3.549, 5.015], [3.434, 4.455, 6.924], [9.718, 8.455, 5.398], [8.378, 7.651, 5.933], [6.236, 3.287, 12.6], [1.917, 3.688, 9.648], [3.227, 8.516, 6.404], [9.137, 0.097, 10.978], [8.173, 4.165, 11.185], [9.261, 2.878, 16.57], [3.613, 6.975, 6.077], [4.218, 5.417, 13.695], [5.548, 5.049, 10.635], [6.135, 9.835, 6.007], [8.799, 5.944, 9.533], [0.512, 7.299, 8.842], [0.265, 5.154, 11.018], [0.296, 9.447, 7.604], [5.799, 5.492, 6.381], [6.687, 4.578, 11.785], [1.124, 9.595, 10.037], [1.63, 0.776, 21.271], [5.465, 9.53, 20.792], [7.91, 6.266, 17.175], [0.261, 0.78, 22.744], [4.738, 2.166, 15.95], [9.467, 2.526, 22.371], [1.629, 7.776, 21.27], [9.467, 9.525, 22.374], [4.079, 10.925, 18.529], [7.52, 1.132, 15.128], [9.37, 8.067, 18.597], [7.015, 4.181, 15.202], [5.51, 7.779, 22.75], [7.825, 9.636, 18.47], [8.322, 0.776, 22.799], [8.838, 6.124, 18.97], [2.742, 2.526, 20.987], [1.174, 6.624, 15.374], [0.747, 1.22, 15.321], [6.882, 0.751, 19.124], [0.262, 7.779, 22.744], [8.321, 4.277, 22.798], [4.214, 9.525, 22.375], [6.878, 7.776, 21.276], [1.683, 7.748, 19.162], [0.214, 6.032, 20.786], [2.702, 1.991, 15.243], [7.99, 2.527, 20.988], [9.343, 9.675, 14.879], [7.265, 9.337, 16.646], [6.122, 2.355, 14.424], [1.629, 4.276, 21.27], [0.557, 9.161, 18.264], [8.321, 7.776, 22.8], [5.51, 0.778, 22.748], [7.99, 6.027, 20.987], [7.163, 4.655, 19.091], [2.793, 5.914, 18.628], [7.992, 9.526, 20.988], [5.51, 4.278, 22.75], [4.214, 6.026, 22.376], [5.333, 8.366, 14.288], [9.55, 10.584, 17.852], [4.214, 2.525, 22.377], [5.832, 6.448, 14.539], [6.968, 7.742, 19.185], [0.215, 9.531, 20.787], [5.464, 6.031, 20.792], [2.086, 9.919, 16.989], [0.261, 4.278, 22.742], [3.069, 4.277, 22.798], [2.453, 2.108, 17.318], [9.954, 4.973, 17.896], [7.08, 9.644, 14.452], [2.209, 3.949, 14.814], [6.879, 0.775, 21.276], [1.47, 0.553, 19.123], [4.43, 4.685, 18.484], [5.777, 0.504, 13.533], [3.07, 0.776, 22.798], [0.839, 9.86, 14.546], [0.214, 2.531, 20.785], [2.743, 9.527, 20.984], [8.05, 8.769, 12.588], [9.466, 6.026, 22.372], [6.878, 4.277, 21.276], [5.463, 2.532, 20.792], [8.714, 4.69, 16.072], [5.335, 6.241, 16.372], [3.068, 7.776, 22.797], [5.833, 6.168, 18.239], [2.742, 6.027, 20.986], [2.873, 10.742, 14.168], [4.274, 7.362, 18.709], [2.254, 5.972, 16.78], [5.335, 2.502, 18.263], [9.271, 1.015, 15.925], [0.309, 8.085, 16.404], [4.045, 0.927, 12.597], [9.884, 5.821, 14.777], [1.705, 4.334, 19.232], [8.553, 6.923, 13.226], [3.638, 8.944, 13.626], [8.78, 7.984, 16.212], [0.272, 2.766, 18.325], [4.215, 9.153, 19.31], [6.985, 5.865, 12.735], [0.634, 10.045, 12.593], [1.948, 8.038, 14.227]]}, "notes_on_the_results": {"known_limit": "Where our DFT code holds a lanthanide's 4f shell in the core, it uses pslibrary's PAW files with an added f projector. That projector was set by agreement with VASP, so a repeat in VASP isn't wholly independent. "}, "run_times": ["melt and quench of 2 cells with the learned potential PET-MAD, 64 runs (161 atoms): 2,188 to 4,863 s each on 4 vCPUs (AMD EPYC, Intel Xeon).", "r²SCAN relaxation in our DFT code, 128 runs (161 atoms): 121 to 919 s each on 16 vCPUs (AMD EPYC, Intel Xeon).", "HSE06 single point in our DFT code, 4 runs (161 atoms): 596 to 662 s each on 16 vCPUs (AMD EPYC)."]}